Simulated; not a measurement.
{"material": "Ti₂Ga on GaAs(001)", "family": "metallic compounds on III–V and II–VI semiconductors", "design": {"semiconductor": "GaAs", "face": "(001)", "contact": "Ti2Ga"}, "name": "Ti₂Ga on GaAs(001)", "semiconductor": "GaAs", "semiconductor_face": "(001)", "contact": "Ti2Ga", "contact_structure": "relaxed from COD 1522382", "contact_space_group": "P6_3/mmc", "spin": "none, so any magnetic order is left out", "terminating_element": null, "segregated_element": null, "method": "Periodic cells of alternating semiconductor and contact, each with two interfaces and its own orientation of the contact, which takes the strain. The learned potential PET-MAD chose each cell's endings and arrangement. Our DFT code then relaxed all but the semiconductor's middle in r²SCAN (PAW, 480 eV). A barrier joins r²SCAN's Fermi level to the bulk's HSE06 band edges through the electrostatic potential in that middle, with spin–orbit coupling in the valence edge. It and the interface energy are means of the cell's two interfaces. The interface energy is against the bulk semiconductor and the strained contact, whose strain energy is the learned potential's, at the chemical potentials given, which are in the middle of any range that is left free, and against the pure element for any added atoms. That with no reservoir has each cell at the potentials that favour it least, of those that the two crystals allow. A relaxation has settled once its forces are under 0.12 eV/Å and the next step promises under 0.03 eV, or once they are under 0.35 eV/Å and two steps have gained under 0.03 eV.", "check_against_measurements": {"summary": "This method failed its comparison with measurements on such contacts. Against 47 published barriers of cleanly laid contacts on III–V crystals, nearly all pure metals and two on an antimony-covered face, it was 0.30 eV off (root mean square), and 0.19 eV too low on average. The difference between two contacts on one crystal was 0.22 eV off, which is worse than the 0.17 eV of predicting none, though the difference between two semiconductors under one metal did beat that. These compounds, the ordered alloys and interface energies are unchecked. So these values are this method's, and aren't known to be a real contact's.", "properties": {}}, "notes": ["arsenic's chemical potential is against its layers as r²SCAN relaxed them, which lie much further apart than in grey arsenic", "every interface is clean and at 0 K; the search lets the outer 3 to 4 Å of each crystal mix, which for a reactive metal can take up most or all of the contact, as that may be only 11 Å thick", "the search is short and can miss the lowest arrangement, and the barriers have no image lowering or band bending", "the k-mesh is shifted to leave out the zone's centre, so states at a band's very edge aren't sampled; a negative barrier means that the Fermi level lies in the band, and its size is rough", "VASP supplied the band edges' small steps from the k-mesh to the true extrema, and the spin–orbit shift"], "caution": "Some of these results are doubtful; see the notes after them.", "electron_barrier_eV": 0.57, "hole_barrier_eV": 0.65, "hse06_band_gap_eV": 1.23, "interface_energy_J_per_m2": 0.34, "interface_energy_with_no_reservoir_J_per_m2": 0.78, "values_are": "means over the cells", "cells_without_a_result": 0, "barrier_standard_error_eV": 0.09, "barrier_standard_error_is": "from these cells' scatter", "chemical_potentials_against_the_elements_eV": {"Ga": -0.45, "As": -0.45, "Ti": -0.47}, "cells": [{"contact_face": "(10-10)", "contact_strains_percent": [3.9, -5.5], "area_angstrom2": 96.5, "formula": "As55Ga77Ti65", "electron_barrier_eV": 0.77, "hole_barrier_eV": 0.45, "interface_energy_J_per_m2": 0.47, "k_mesh": [6, 2, 1], "largest_force_eV_per_angstrom": 0.088, "relaxation_settled": true, "thickest_mixed_layer_angstrom": 2.1, "contact_atoms": 94, "contact_atoms_over_3.6_angstrom_from_the_semiconductors": 54, "structure_from_the_learned_potential": {"lattice_angstrom": [[4.01, 4.01, 0.0], [-12.029, 12.029, 0.0], [2.732, -2.561, 40.145]], "species": ["Ga", "Ti", "Ti", "Ti", "Ti", "Ga", "Ga", "Ga", "Ti", "Ti", "Ti", "Ti", "Ti", "Ti", "Ti", "Ti", "As", "As", "Ga", "As", "Ga", "Ti", "Ti", "Ti", "As", "As", "As", "Ti", "Ga", "Ti", "Ga", "Ga", "Ga", "Ga", "Ga", "As", "As", "As", "As", "As", "As", "Ga", "Ga", "Ga", "Ga", "Ga", "Ga", "As", "As", "As", "As", "As", "As", "Ga", "Ga", "Ga", "Ga", "Ga", "Ga", "As", "As", "As", "As", "As", "As", "Ga", "Ga", "Ga", "Ga", "Ga", "Ga", "As", "As", "As", "As", "As", "As", "Ga", "Ga", "Ga", "Ga", "Ga", "Ga", "As", "As", "As", "As", "As", "As", "Ga", "Ga", "Ga", "Ga", "Ga", "Ga", "As", "As", "As", "As", "As", "As", "Ga", "Ga", "Ga", "Ga", "Ga", "Ga", "As", "As", "As", "As", "As", "As", "Ga", "Ga", "Ga", "Ga", "Ga", "Ga", "Ga", "As", "As", "Ga", "As", "As", "Ti", "Ti", "Ti", "Ti", "Ga", "As", "As", "As", "Ti", "Ti", "Ti", "Ti", "Ti", "Ti", "Ti", "Ti", "Ga", "Ga", "Ga", "Ga", "Ti", "Ti", "Ti", "Ti", "Ti", "Ti", "Ti", "Ti", "Ga", "Ga", "Ga", "Ga", "Ti", "Ti", "Ti", "Ti", "Ti", "Ti", "Ti", "Ti", "Ga", "Ga", "Ga", "Ga", "Ti", "Ti", "Ti", "Ti", "Ti", "Ti", "Ti", "Ti", "Ga", "Ga", "Ga", "Ga", "Ti", "Ti", "Ti", "Ti", "Ti", "Ti", "Ti", "Ti", "Ga", "Ga", "Ga", "Ga", "Ti", "Ti", "Ti", "Ti"], "cartesian_positions_angstrom": [[-7.133, 10.007, -15.341], [1.138, 5.815, -15.195], [-2.077, 8.922, -15.215], [-5.174, 12.023, -15.198], [-8.052, 14.854, -15.094], [-0.94, 3.813, -14.973], [-4.047, 6.926, -14.972], [-10.035, 12.833, -14.543], [-6.647, 7.502, -14.028], [-4.676, 9.53, -13.927], [-3.52, 4.337, -13.826], [-1.516, 6.429, -13.826], [1.465, 3.291, -13.581], [-0.51, 1.285, -13.569], [-9.539, 10.328, -13.562], [-7.514, 12.273, -13.511], [-7.058, 9.67, -12.822], [0.899, 5.779, -12.699], [-2.01, 9.085, -12.697], [-8.014, 14.802, -12.509], [-5.084, 11.908, -12.427], [-1.292, 3.694, -12.21], [-4.278, 7.287, -12.283], [-9.912, 12.629, -11.741], [-2.684, 5.627, -11.551], [0.413, 2.297, -11.259], [-4.303, 9.804, -11.237], [-0.393, 7.463, -11.239], [-8.203, 10.904, -10.966], [-6.71, 13.722, -10.6], [-2.007, 10.007, -10.233], [1.552, 6.197, -9.837], [-6.287, 9.936, -9.728], [-9.429, 14.121, -9.651], [-1.227, 5.849, -9.419], [-10.178, 11.734, -8.818], [-6.105, 12.109, -8.621], [-1.918, 8.083, -8.569], [2.013, 4.139, -8.494], [-6.074, 7.849, -8.552], [-1.92, 3.949, -8.192], [-8.136, 11.961, -7.24], [-12.0, 12.041, -7.147], [-4.029, 8.025, -7.177], [-4.111, 12.013, -7.122], [-4.035, 4.112, -6.992], [0.127, 3.967, -6.924], [-8.036, 10.019, -5.71], [-8.06, 13.994, -5.753], [-4.004, 6.099, -5.643], [-4.027, 10.01, -5.708], [0.039, 1.939, -5.624], [0.008, 6.052, -5.642], [-6.015, 6.015, -4.253], [-6.015, 10.024, -4.253], [-2.005, 2.005, -4.253], [-2.005, 6.015, -4.253], [-10.024, 10.024, -4.253], [-10.024, 14.034, -4.253], [-6.015, 8.019, -2.835], [-6.015, 12.029, -2.835], [-2.005, 4.01, -2.835], [-2.005, 8.019, -2.835], [-10.024, 12.029, -2.835], [2.005, 4.01, -2.835], [-4.01, 4.01, -1.418], [-4.01, 8.019, -1.418], [0.0, 0.0, -1.418], [0.0, 4.01, -1.418], [-8.019, 8.019, -1.418], [-8.019, 12.029, -1.418], [-4.01, 6.015, 0.0], [-4.01, 10.024, 0.0], [0.0, 2.005, 0.0], [0.0, 6.015, 0.0], [-8.019, 10.024, 0.0], [-8.019, 14.034, 0.0], [-2.005, 2.005, 1.418], [-2.005, 6.015, 1.418], [-10.024, 10.024, 1.418], [2.005, 2.005, 1.418], [-6.015, 6.015, 1.418], [-6.015, 10.024, 1.418], [-2.005, 4.01, 2.835], [-2.005, 8.019, 2.835], [-10.024, 12.029, 2.835], [2.005, 4.01, 2.835], [-6.015, 8.019, 2.835], [-6.015, 12.029, 2.835], [0.0, 0.0, 4.253], [0.0, 4.01, 4.253], [-8.019, 8.019, 4.253], [-8.019, 12.029, 4.253], [-4.01, 4.01, 4.253], [-4.01, 8.019, 4.253], [0.039, 1.998, 5.677], [-0.034, 6.005, 5.623], [-8.052, 10.031, 5.691], [-7.96, 14.046, 5.689], [-4.044, 6.013, 5.656], [-4.019, 10.025, 5.71], [1.967, 5.973, 6.993], [-2.037, 5.986, 7.031], [-6.067, 10.042, 7.102], [-9.936, 14.038, 7.103], [-6.006, 6.06, 7.129], [-10.003, 10.096, 7.211], [-2.008, 3.942, 8.405], [-1.95, 7.966, 8.447], [2.021, 4.034, 8.465], [-6.111, 12.03, 8.54], [-6.033, 8.06, 8.614], [-10.018, 12.167, 8.711], [-0.024, 3.5, 9.772], [-0.106, 0.892, 9.838], [0.078, 7.697, 9.851], [-3.899, 7.811, 9.875], [-4.133, 11.641, 9.952], [-8.031, 12.517, 10.204], [-4.198, 5.796, 11.165], [0.176, 5.574, 11.278], [-8.56, 9.575, 11.508], [-6.456, 10.927, 11.685], [-8.253, 15.421, 11.879], [-2.551, 9.182, 11.913], [-3.992, 11.117, 12.63], [-6.815, 13.56, 12.592], [-0.614, 7.623, 12.632], [2.185, 5.126, 12.707], [-8.853, 11.833, 13.019], [0.108, 2.865, 13.194], [-2.757, 5.751, 13.216], [-5.799, 8.801, 13.216], [-9.393, 14.477, 14.094], [-5.344, 6.268, 14.14], [-0.266, 5.335, 14.225], [-11.367, 12.404, 14.197], [-3.329, 8.288, 14.266], [-8.324, 9.333, 14.273], [-2.274, 3.358, 14.419], [-6.288, 11.289, 14.44], [-6.851, 13.867, 15.321], [-0.834, 7.785, 15.42], [-3.803, 10.801, 15.477], [2.189, 4.86, 15.484], [-8.877, 11.92, 15.56], [-2.886, 5.801, 15.737], [0.251, 2.845, 15.728], [-5.834, 8.711, 15.726], [-8.335, 15.329, 16.855], [0.67, 6.346, 16.993], [-2.253, 9.326, 16.909], [-5.333, 12.391, 16.894], [-10.332, 13.327, 17.094], [-1.306, 4.33, 17.097], [-4.28, 7.337, 17.143], [-7.357, 10.368, 16.969], [1.204, 3.823, 18.332], [-1.801, 6.803, 18.384], [-4.835, 9.865, 18.271], [-7.835, 12.85, 18.252], [-0.809, 1.811, 18.312], [-3.785, 4.816, 18.385], [-6.842, 7.849, 18.314], [-9.844, 10.857, 18.276], [-8.337, 15.36, 19.474], [0.731, 6.302, 19.648], [-2.306, 9.333, 19.532], [-5.351, 12.374, 19.521], [-10.321, 13.337, 19.696], [-1.264, 4.284, 19.708], [-4.337, 7.358, 19.697], [-7.355, 10.377, 19.591], [2.27, 4.757, 21.039], [-0.822, 7.854, 21.002], [-3.818, 10.844, 20.9], [-6.881, 13.895, 20.934], [0.231, 2.786, 21.152], [-2.807, 5.828, 21.042], [-5.853, 8.873, 21.056], [-8.833, 11.846, 21.123], [-0.27, 5.32, 22.331], [-3.37, 8.379, 22.314], [-6.322, 11.378, 22.181], [-9.297, 14.282, 22.44], [-2.3, 3.301, 22.345], [-5.354, 6.394, 22.328], [-8.366, 9.337, 22.177], [-11.261, 12.314, 22.431], [2.24, 4.794, 23.671], [-0.862, 7.892, 23.582], [-3.888, 10.925, 23.471], [-6.736, 13.757, 23.529], [0.209, 2.815, 23.771], [-2.793, 5.829, 23.632], [-6.019, 9.038, 23.734], [-8.657, 11.667, 23.831]]}, "structure_relaxed_in_r2scan": {"lattice_angstrom": [[4.01, 4.01, 0.0], [-12.029, 12.029, 0.0], [2.734, -2.575, 40.069]], "species": ["Ga", "Ti", "Ti", "Ti", "Ti", "Ga", "Ga", "Ga", "Ti", "Ti", "Ti", "Ti", "Ti", "Ti", "Ti", "Ti", "As", "As", "Ga", "As", "Ga", "Ti", "Ti", "Ti", "As", "As", "As", "Ti", "Ga", "Ti", "Ga", "Ga", "Ga", "Ga", "Ga", "As", "As", "As", "As", "As", "As", "Ga", "Ga", "Ga", "Ga", "Ga", "Ga", "As", "As", "As", "As", "As", "As", "Ga", "Ga", "Ga", "Ga", "Ga", "Ga", "As", "As", "As", "As", "As", "As", "Ga", "Ga", "Ga", "Ga", "Ga", "Ga", "As", "As", "As", "As", "As", "As", "Ga", "Ga", "Ga", "Ga", "Ga", "Ga", "As", "As", "As", "As", "As", "As", "Ga", "Ga", "Ga", "Ga", "Ga", "Ga", "As", "As", "As", "As", "As", "As", "Ga", "Ga", "Ga", "Ga", "Ga", "Ga", "As", "As", "As", "As", "As", "As", "Ga", "Ga", "Ga", "Ga", "Ga", "Ga", "Ga", "As", "As", "Ga", "As", "As", "Ti", "Ti", "Ti", "Ti", "Ga", "As", "As", "As", "Ti", "Ti", "Ti", "Ti", "Ti", "Ti", "Ti", "Ti", "Ga", "Ga", "Ga", "Ga", "Ti", "Ti", "Ti", "Ti", "Ti", "Ti", "Ti", "Ti", "Ga", "Ga", "Ga", "Ga", "Ti", "Ti", "Ti", "Ti", "Ti", "Ti", "Ti", "Ti", "Ga", "Ga", "Ga", "Ga", "Ti", "Ti", "Ti", "Ti", "Ti", "Ti", "Ti", "Ti", "Ga", "Ga", "Ga", "Ga", "Ti", "Ti", "Ti", "Ti", "Ti", "Ti", "Ti", "Ti", "Ga", "Ga", "Ga", "Ga", "Ti", "Ti", "Ti", "Ti"], "cartesian_positions_angstrom": [[-7.157, 10.048, -15.289], [1.131, 5.931, -15.198], [-2.089, 8.962, -15.185], [-5.185, 12.03, -15.183], [-8.025, 14.853, -15.141], [-0.918, 3.831, -15.012], [-4.064, 6.946, -15.014], [-9.992, 12.82, -14.507], [-6.69, 7.524, -14.048], [-4.716, 9.578, -13.954], [-3.542, 4.362, -13.837], [-1.52, 6.431, -13.836], [1.53, 3.281, -13.643], [-0.481, 1.254, -13.609], [-9.537, 10.342, -13.571], [-7.506, 12.225, -13.476], [-7.068, 9.609, -12.736], [0.864, 5.713, -12.722], [-2.048, 9.104, -12.681], [-8.032, 14.757, -12.552], [-5.084, 11.891, -12.395], [-1.318, 3.645, -12.291], [-4.268, 7.199, -12.353], [-9.907, 12.601, -11.679], [-2.664, 5.571, -11.537], [0.4, 2.283, -11.333], [-4.277, 9.674, -11.216], [-0.408, 7.425, -11.321], [-8.168, 10.916, -10.946], [-6.705, 13.73, -10.603], [-1.925, 10.105, -10.244], [1.532, 6.246, -9.854], [-6.283, 9.925, -9.696], [-9.485, 14.172, -9.691], [-1.24, 5.892, -9.418], [-10.177, 11.743, -8.812], [-6.062, 12.118, -8.624], [-1.918, 8.134, -8.586], [1.997, 4.174, -8.492], [-6.106, 7.871, -8.483], [-1.926, 3.974, -8.199], [-8.123, 11.974, -7.251], [-12.0, 12.057, -7.155], [-4.016, 8.034, -7.176], [-4.113, 12.019, -7.075], [-4.039, 4.117, -6.999], [0.112, 3.976, -6.927], [-8.035, 10.04, -5.696], [-8.053, 14.008, -5.751], [-4.003, 6.103, -5.64], [-4.032, 10.006, -5.689], [0.036, 1.95, -5.624], [0.004, 6.059, -5.64], [-6.015, 6.015, -4.253], [-6.015, 10.024, -4.253], [-2.005, 2.005, -4.253], [-2.005, 6.015, -4.253], [-10.024, 10.024, -4.253], [-10.024, 14.034, -4.253], [-6.015, 8.019, -2.835], [-6.015, 12.029, -2.835], [-2.005, 4.01, -2.835], [-2.005, 8.019, -2.835], [-10.024, 12.029, -2.835], [2.005, 4.01, -2.835], [-4.01, 4.01, -1.418], [-4.01, 8.019, -1.418], [0.0, 0.0, -1.418], [0.0, 4.01, -1.418], [-8.019, 8.019, -1.418], [-8.019, 12.029, -1.418], [-4.01, 6.015, 0.0], [-4.01, 10.024, 0.0], [0.0, 2.005, 0.0], [0.0, 6.015, 0.0], [-8.019, 10.024, 0.0], [-8.019, 14.034, 0.0], [-2.005, 2.005, 1.418], [-2.005, 6.015, 1.418], [-10.024, 10.024, 1.418], [2.005, 2.005, 1.418], [-6.015, 6.015, 1.418], [-6.015, 10.024, 1.418], [-2.005, 4.01, 2.835], [-2.005, 8.019, 2.835], [-10.024, 12.029, 2.835], [2.005, 4.01, 2.835], [-6.015, 8.019, 2.835], [-6.015, 12.029, 2.835], [0.0, 0.0, 4.253], [0.0, 4.01, 4.253], [-8.019, 8.019, 4.253], [-8.019, 12.029, 4.253], [-4.01, 4.01, 4.253], [-4.01, 8.019, 4.253], [0.042, 2.001, 5.678], [-0.027, 6.007, 5.631], [-8.049, 10.035, 5.673], [-7.964, 14.049, 5.682], [-4.038, 6.013, 5.658], [-4.015, 10.025, 5.706], [1.976, 5.979, 7.012], [-2.031, 5.98, 7.042], [-6.068, 10.03, 7.084], [-9.939, 14.04, 7.11], [-6.0, 6.048, 7.131], [-9.995, 10.115, 7.183], [-2.002, 3.955, 8.434], [-1.952, 7.961, 8.455], [2.053, 4.041, 8.48], [-6.074, 12.04, 8.483], [-6.029, 8.061, 8.607], [-9.981, 12.155, 8.714], [0.012, 3.498, 9.784], [-0.064, 0.891, 9.88], [0.069, 7.74, 9.883], [-3.904, 7.847, 9.918], [-4.13, 11.613, 9.928], [-7.935, 12.561, 10.153], [-4.266, 5.832, 11.22], [0.201, 5.581, 11.292], [-8.648, 9.492, 11.53], [-6.599, 10.866, 11.704], [-8.24, 15.4, 11.95], [-2.584, 9.173, 11.938], [-4.111, 11.061, 12.617], [-6.9, 13.478, 12.641], [-0.677, 7.576, 12.665], [2.154, 5.068, 12.766], [-9.003, 11.815, 13.018], [0.051, 2.816, 13.172], [-2.75, 5.702, 13.184], [-5.836, 8.732, 13.198], [-9.408, 14.441, 14.139], [-5.341, 6.251, 14.206], [-0.237, 5.308, 14.216], [-11.379, 12.427, 14.287], [-3.339, 8.304, 14.318], [-8.315, 9.329, 14.241], [-2.297, 3.348, 14.458], [-6.305, 11.274, 14.459], [-6.847, 13.868, 15.336], [-0.821, 7.783, 15.422], [-3.799, 10.843, 15.465], [2.198, 4.878, 15.518], [-8.851, 11.898, 15.56], [-2.832, 5.836, 15.708], [0.284, 2.925, 15.711], [-5.801, 8.806, 15.73], [-8.336, 15.334, 16.875], [0.65, 6.324, 16.999], [-2.295, 9.312, 16.874], [-5.337, 12.388, 16.896], [-10.346, 13.33, 17.031], [-1.324, 4.321, 17.074], [-4.303, 7.318, 17.073], [-7.367, 10.371, 16.973], [1.213, 3.827, 18.316], [-1.808, 6.808, 18.334], [-4.835, 9.871, 18.245], [-7.846, 12.87, 18.252], [-0.812, 1.813, 18.303], [-3.804, 4.818, 18.329], [-6.852, 7.837, 18.253], [-9.856, 10.853, 18.249], [-8.336, 15.366, 19.491], [0.717, 6.314, 19.615], [-2.316, 9.324, 19.487], [-5.358, 12.379, 19.503], [-10.315, 13.329, 19.635], [-1.285, 4.306, 19.66], [-4.355, 7.355, 19.623], [-7.357, 10.377, 19.561], [2.237, 4.775, 21.007], [-0.824, 7.862, 20.945], [-3.821, 10.838, 20.821], [-6.878, 13.883, 20.913], [0.216, 2.792, 21.07], [-2.824, 5.842, 20.981], [-5.861, 8.864, 20.998], [-8.833, 11.844, 21.081], [-0.304, 5.328, 22.273], [-3.373, 8.378, 22.209], [-6.301, 11.38, 22.15], [-9.32, 14.288, 22.368], [-2.317, 3.318, 22.273], [-5.351, 6.386, 22.227], [-8.381, 9.322, 22.152], [-11.272, 12.329, 22.323], [2.201, 4.812, 23.605], [-0.882, 7.895, 23.524], [-3.862, 10.895, 23.39], [-6.76, 13.78, 23.529], [0.207, 2.789, 23.683], [-2.837, 5.85, 23.566], [-6.023, 9.042, 23.647], [-8.621, 11.636, 23.77]]}}, {"contact_face": "(10-10)", "contact_strains_percent": [3.3, -5.0], "area_angstrom2": 96.5, "formula": "As55Ga77Ti66", "electron_barrier_eV": 0.66, "hole_barrier_eV": 0.56, "interface_energy_J_per_m2": 0.51, "rough_electron_barriers_at_the_semiconductors_upper_and_lower_faces_from_the_field_in_its_middle_eV": [0.5, 0.82], "k_mesh": [4, 4, 1], "largest_force_eV_per_angstrom": 0.064, "relaxation_settled": true, "thickest_mixed_layer_angstrom": 2.2, "contact_atoms": 95, "contact_atoms_over_3.6_angstrom_from_the_semiconductors": 55, "structure_from_the_learned_potential": {"lattice_angstrom": [[4.01, 8.019, 0.0], [-8.019, 8.019, 0.0], [-0.189, -4.489, 39.616]], "species": ["Ti", "Ti", "Ti", "Ga", "Ti", "Ga", "Ga", "Ga", "Ti", "Ti", "Ti", "Ti", "Ti", "Ti", "Ti", "Ti", "As", "As", "As", "Ga", "Ga", "Ti", "Ti", "As", "As", "As", "As", "Ti", "Ga", "Ti", "Ga", "Ga", "Ga", "Ga", "As", "As", "As", "As", "As", "As", "Ga", "Ga", "Ga", "Ga", "Ga", "Ga", "As", "As", "As", "As", "As", "As", "Ga", "Ga", "Ga", "Ga", "Ga", "Ga", "As", "As", "As", "As", "As", "As", "Ga", "Ga", "Ga", "Ga", "Ga", "Ga", "As", "As", "As", "As", "As", "As", "Ga", "Ga", "Ga", "Ga", "Ga", "Ga", "As", "As", "As", "As", "As", "As", "Ga", "Ga", "Ga", "Ga", "Ga", "Ga", "As", "As", "As", "As", "As", "As", "Ga", "Ga", "Ga", "Ga", "Ga", "Ga", "As", "As", "As", "As", "As", "As", "Ga", "Ga", "Ga", "Ga", "Ga", "Ga", "As", "Ti", "Ti", "Ti", "Ga", "As", "As", "As", "As", "Ti", "Ti", "Ti", "Ga", "Ga", "Ga", "As", "Ti", "Ti", "Ti", "Ti", "Ti", "Ti", "Ti", "Ti", "Ga", "Ga", "Ga", "Ga", "Ti", "Ti", "Ti", "Ti", "Ga", "Ga", "Ga", "Ga", "Ti", "Ti", "Ti", "Ti", "Ti", "Ti", "Ti", "Ti", "Ti", "Ti", "Ti", "Ti", "Ti", "Ti", "Ti", "Ti", "Ga", "Ga", "Ga", "Ga", "Ga", "Ga", "Ga", "Ga", "Ti", "Ti", "Ti", "Ti", "Ti", "Ti", "Ti", "Ti", "Ti", "Ti", "Ti", "Ti", "Ti", "Ti", "Ti", "Ti", "Ga", "Ga", "Ga", "Ga"], "cartesian_positions_angstrom": [[0.219, 6.147, -15.1], [-1.714, 2.101, -15.089], [-2.821, 12.224, -15.089], [-2.204, 7.205, -15.072], [-4.663, 8.135, -14.932], [2.681, 5.16, -14.933], [-0.267, 11.217, -14.894], [-7.239, 9.096, -14.683], [0.271, 3.641, -13.754], [-2.504, 9.799, -13.754], [-0.062, 8.671, -13.681], [-2.123, 4.737, -13.666], [-5.052, 10.822, -13.546], [2.311, 7.59, -13.501], [-4.744, 5.617, -13.456], [-3.228, 14.552, -13.404], [0.11, 6.103, -12.624], [-2.819, 12.084, -12.557], [-2.02, 2.203, -12.566], [-2.966, 7.473, -12.639], [-5.402, 8.301, -12.517], [-0.393, 11.224, -12.08], [0.34, 1.38, -11.877], [1.548, 3.61, -11.478], [-1.306, 8.894, -11.43], [3.471, 7.053, -11.218], [-3.243, 5.408, -11.249], [-1.006, 4.076, -11.005], [-6.108, 6.2, -10.518], [1.413, 5.935, -10.345], [-5.254, 10.081, -9.79], [-1.253, 1.628, -9.709], [-2.729, 10.005, -9.719], [-1.321, 6.33, -9.636], [-2.0, 12.173, -8.786], [-6.057, 8.009, -8.679], [-5.929, 12.159, -8.506], [1.8, 7.784, -8.498], [-1.87, 3.879, -8.526], [-2.108, 8.112, -8.228], [-0.014, 12.034, -7.267], [-3.927, 12.115, -7.13], [3.946, 7.958, -7.182], [0.103, 3.953, -7.058], [-4.184, 7.955, -7.014], [-0.033, 8.091, -6.933], [0.009, 1.935, -5.689], [-0.0, 5.994, -5.652], [-0.001, 10.127, -5.661], [-4.034, 5.942, -5.683], [-4.018, 10.05, -5.706], [-3.984, 14.053, -5.663], [-6.015, 6.015, -4.253], [-6.015, 10.024, -4.253], [2.005, 6.015, -4.253], [-2.005, 2.005, -4.253], [-2.005, 6.015, -4.253], [-2.005, 10.024, -4.253], [-6.015, 8.019, -2.835], [2.005, 4.01, -2.835], [2.005, 8.019, -2.835], [-2.005, 4.01, -2.835], [-2.005, 8.019, -2.835], [-2.005, 12.029, -2.835], [-4.01, 4.01, -1.418], [-4.01, 8.019, -1.418], [-4.01, 12.029, -1.418], [0.0, 0.0, -1.418], [0.0, 4.01, -1.418], [0.0, 8.019, -1.418], [-4.01, 6.015, 0.0], [-4.01, 10.024, 0.0], [-4.01, 14.034, 0.0], [0.0, 2.005, 0.0], [0.0, 6.015, 0.0], [0.0, 10.024, 0.0], [-2.005, 2.005, 1.418], [-2.005, 6.015, 1.418], [-2.005, 10.024, 1.418], [-6.015, 6.015, 1.418], [-6.015, 10.024, 1.418], [2.005, 6.015, 1.418], [-2.005, 4.01, 2.835], [-2.005, 8.019, 2.835], [-2.005, 12.029, 2.835], [-6.015, 8.019, 2.835], [2.005, 4.01, 2.835], [2.005, 8.019, 2.835], [0.0, 0.0, 4.253], [0.0, 4.01, 4.253], [0.0, 8.019, 4.253], [-4.01, 4.01, 4.253], [-4.01, 8.019, 4.253], [-4.01, 12.029, 4.253], [-0.003, 1.999, 5.699], [-0.013, 5.995, 5.681], [0.053, 10.01, 5.681], [-3.971, 6.034, 5.693], [-4.04, 10.02, 5.666], [-4.061, 14.055, 5.668], [-2.001, 9.959, 6.989], [-6.039, 6.117, 7.004], [1.958, 6.027, 7.12], [-6.023, 10.015, 7.124], [-1.959, 5.993, 7.167], [2.034, 9.956, 7.169], [-1.88, 12.08, 8.246], [-1.967, 8.041, 8.514], [1.872, 4.005, 8.517], [-6.035, 8.034, 8.612], [1.917, 7.978, 8.649], [-2.038, 3.921, 8.722], [-3.873, 12.146, 9.465], [-4.111, 4.745, 9.757], [-3.871, 7.379, 9.929], [-4.096, 15.774, 10.024], [-0.08, 8.613, 10.121], [-0.477, 4.561, 10.603], [-3.803, 10.013, 10.746], [-6.037, 11.655, 11.066], [-2.619, 2.628, 11.364], [-5.758, 8.571, 11.392], [-3.706, 13.397, 11.594], [-1.448, 6.871, 11.683], [0.056, 2.034, 11.703], [-0.918, 11.686, 11.916], [1.829, 5.935, 11.932], [-3.952, 6.059, 12.26], [-1.944, 9.456, 12.541], [3.316, 7.807, 12.699], [0.697, 8.683, 12.941], [-1.689, 4.621, 13.006], [-4.457, 10.666, 13.042], [-6.259, 6.865, 13.178], [-2.244, 12.282, 14.052], [-6.696, 9.336, 14.062], [-4.739, 13.206, 14.089], [-1.258, 2.222, 14.137], [0.274, 11.235, 14.175], [0.674, 6.102, 14.17], [-1.803, 7.162, 14.206], [-4.241, 8.252, 14.273], [-1.982, 9.732, 15.332], [-4.019, 5.723, 15.366], [2.975, 7.713, 15.404], [1.01, 3.696, 15.406], [0.483, 8.68, 15.463], [-1.512, 4.686, 15.549], [-4.487, 10.75, 15.545], [-6.585, 6.757, 15.617], [-3.512, 12.731, 16.815], [-5.503, 8.75, 16.815], [-2.524, 2.664, 16.768], [-0.502, 6.708, 16.797], [-1.015, 11.751, 16.728], [-3.004, 7.716, 16.78], [0.017, 1.706, 16.746], [2.0, 5.682, 16.745], [-5.257, 6.221, 18.118], [-3.251, 10.22, 18.102], [-0.243, 4.205, 18.102], [1.744, 8.205, 18.069], [-3.774, 15.235, 18.119], [-5.762, 11.222, 18.13], [-2.768, 5.197, 18.093], [-0.745, 9.223, 18.069], [-3.509, 12.715, 19.427], [-5.519, 8.71, 19.421], [-2.506, 2.701, 19.38], [-0.501, 6.719, 19.398], [-1.002, 11.721, 19.38], [-3.002, 7.719, 19.401], [-0.001, 1.707, 19.379], [2.004, 5.711, 19.38], [-6.516, 6.696, 20.761], [-4.51, 10.712, 20.764], [-1.502, 4.71, 20.696], [0.5, 8.726, 20.71], [-4.002, 5.703, 20.719], [-2.002, 9.727, 20.738], [1.005, 3.71, 20.71], [3.005, 7.712, 20.692], [-4.279, 8.21, 22.006], [-2.227, 12.218, 22.08], [0.769, 6.218, 22.012], [-1.254, 2.201, 21.975], [-6.761, 9.202, 21.988], [-4.753, 13.21, 22.018], [-1.747, 7.232, 22.002], [0.26, 11.226, 22.027], [-6.563, 6.665, 23.423], [-4.526, 10.709, 23.426], [-1.479, 4.768, 23.306], [0.465, 8.724, 23.337], [-4.033, 5.695, 23.335], [-1.997, 9.767, 23.367], [1.004, 3.69, 23.307], [2.973, 7.699, 23.288]]}, "structure_relaxed_in_r2scan": {"lattice_angstrom": [[4.01, 8.019, 0.0], [-8.019, 8.019, 0.0], [-0.176, -4.501, 39.582]], "species": ["Ti", "Ti", "Ti", "Ga", "Ti", "Ga", "Ga", "Ga", "Ti", "Ti", "Ti", "Ti", "Ti", "Ti", "Ti", "Ti", "As", "As", "As", "Ga", "Ga", "Ti", "Ti", "As", "As", "As", "As", "Ti", "Ga", "Ti", "Ga", "Ga", "Ga", "Ga", "As", "As", "As", "As", "As", "As", "Ga", "Ga", "Ga", "Ga", "Ga", "Ga", "As", "As", "As", "As", "As", "As", "Ga", "Ga", "Ga", "Ga", "Ga", "Ga", "As", "As", "As", "As", "As", "As", "Ga", "Ga", "Ga", "Ga", "Ga", "Ga", "As", "As", "As", "As", "As", "As", "Ga", "Ga", "Ga", "Ga", "Ga", "Ga", "As", "As", "As", "As", "As", "As", "Ga", "Ga", "Ga", "Ga", "Ga", "Ga", "As", "As", "As", "As", "As", "As", "Ga", "Ga", "Ga", "Ga", "Ga", "Ga", "As", "As", "As", "As", "As", "As", "Ga", "Ga", "Ga", "Ga", "Ga", "Ga", "As", "Ti", "Ti", "Ti", "Ga", "As", "As", "As", "As", "Ti", "Ti", "Ti", "Ga", "Ga", "Ga", "As", "Ti", "Ti", "Ti", "Ti", "Ti", "Ti", "Ti", "Ti", "Ga", "Ga", "Ga", "Ga", "Ti", "Ti", "Ti", "Ti", "Ga", "Ga", "Ga", "Ga", "Ti", "Ti", "Ti", "Ti", "Ti", "Ti", "Ti", "Ti", "Ti", "Ti", "Ti", "Ti", "Ti", "Ti", "Ti", "Ti", "Ga", "Ga", "Ga", "Ga", "Ga", "Ga", "Ga", "Ga", "Ti", "Ti", "Ti", "Ti", "Ti", "Ti", "Ti", "Ti", "Ti", "Ti", "Ti", "Ti", "Ti", "Ti", "Ti", "Ti", "Ga", "Ga", "Ga", "Ga"], "cartesian_positions_angstrom": [[0.172, 6.177, -15.065], [-1.749, 2.141, -15.073], [-2.895, 12.262, -15.088], [-2.267, 7.22, -15.035], [-4.72, 8.188, -14.882], [2.657, 5.197, -14.961], [-0.297, 11.235, -14.908], [-7.277, 9.115, -14.724], [0.301, 3.646, -13.762], [-2.522, 9.814, -13.776], [-0.023, 8.687, -13.656], [-2.092, 4.732, -13.676], [-5.001, 10.857, -13.57], [2.344, 7.609, -13.519], [-4.686, 5.679, -13.486], [-3.177, 14.592, -13.436], [0.175, 6.099, -12.61], [-2.735, 12.132, -12.57], [-1.996, 2.187, -12.567], [-2.913, 7.484, -12.585], [-5.336, 8.287, -12.398], [-0.298, 11.21, -12.132], [0.38, 1.421, -11.925], [1.598, 3.609, -11.477], [-1.338, 8.972, -11.453], [3.479, 7.114, -11.245], [-3.193, 5.382, -11.279], [-0.949, 4.062, -11.011], [-6.158, 6.265, -10.55], [1.465, 5.919, -10.365], [-5.274, 10.06, -9.773], [-1.248, 1.651, -9.722], [-2.76, 9.973, -9.684], [-1.31, 6.182, -9.523], [-2.008, 12.176, -8.797], [-6.065, 7.987, -8.65], [-5.944, 12.149, -8.478], [1.82, 7.794, -8.508], [-1.893, 3.844, -8.47], [-2.09, 8.057, -8.234], [-0.058, 12.033, -7.252], [-3.92, 12.127, -7.137], [3.951, 7.958, -7.17], [0.107, 3.944, -7.028], [-4.172, 7.94, -7.008], [-0.025, 8.094, -6.943], [0.004, 1.927, -5.67], [-0.0, 5.999, -5.65], [-0.004, 10.122, -5.652], [-4.032, 5.932, -5.665], [-4.016, 10.054, -5.709], [-3.989, 14.054, -5.651], [-6.015, 6.015, -4.253], [-6.015, 10.024, -4.253], [2.005, 6.015, -4.253], [-2.005, 2.005, -4.253], [-2.005, 6.015, -4.253], [-2.005, 10.024, -4.253], [-6.015, 8.019, -2.835], [2.005, 4.01, -2.835], [2.005, 8.019, -2.835], [-2.005, 4.01, -2.835], [-2.005, 8.019, -2.835], [-2.005, 12.029, -2.835], [-4.01, 4.01, -1.418], [-4.01, 8.019, -1.418], [-4.01, 12.029, -1.418], [0.0, 0.0, -1.418], [0.0, 4.01, -1.418], [0.0, 8.019, -1.418], [-4.01, 6.015, 0.0], [-4.01, 10.024, 0.0], [-4.01, 14.034, 0.0], [0.0, 2.005, 0.0], [0.0, 6.015, 0.0], [0.0, 10.024, 0.0], [-2.005, 2.005, 1.418], [-2.005, 6.015, 1.418], [-2.005, 10.024, 1.418], [-6.015, 6.015, 1.418], [-6.015, 10.024, 1.418], [2.005, 6.015, 1.418], [-2.005, 4.01, 2.835], [-2.005, 8.019, 2.835], [-2.005, 12.029, 2.835], [-6.015, 8.019, 2.835], [2.005, 4.01, 2.835], [2.005, 8.019, 2.835], [0.0, 0.0, 4.253], [0.0, 4.01, 4.253], [0.0, 8.019, 4.253], [-4.01, 4.01, 4.253], [-4.01, 8.019, 4.253], [-4.01, 12.029, 4.253], [0.0, 1.997, 5.693], [-0.008, 5.997, 5.669], [0.053, 10.009, 5.679], [-3.974, 6.028, 5.676], [-4.04, 10.021, 5.656], [-4.073, 14.054, 5.669], [-2.005, 9.952, 6.985], [-6.041, 6.091, 6.988], [1.947, 6.025, 7.138], [-6.018, 9.998, 7.121], [-1.963, 5.986, 7.137], [2.04, 9.957, 7.17], [-1.885, 12.06, 8.247], [-1.977, 8.02, 8.484], [1.87, 3.988, 8.502], [-6.035, 8.002, 8.595], [1.912, 7.984, 8.662], [-2.031, 3.938, 8.698], [-3.889, 12.16, 9.468], [-4.115, 4.751, 9.756], [-3.871, 7.374, 9.937], [-4.085, 15.666, 10.019], [-0.141, 8.664, 10.092], [-0.471, 4.491, 10.614], [-3.8, 9.994, 10.749], [-6.044, 11.597, 11.069], [-2.602, 2.63, 11.381], [-5.801, 8.563, 11.374], [-3.744, 13.324, 11.612], [-1.463, 6.928, 11.713], [0.074, 2.033, 11.792], [-0.885, 11.738, 11.909], [1.812, 5.892, 11.927], [-3.916, 6.094, 12.305], [-1.894, 9.494, 12.524], [3.314, 7.765, 12.684], [0.727, 8.722, 12.988], [-1.647, 4.635, 12.996], [-4.448, 10.674, 13.022], [-6.226, 6.883, 13.173], [-2.26, 12.325, 14.013], [-6.681, 9.342, 14.076], [-4.777, 13.193, 14.088], [-1.24, 2.237, 14.136], [0.304, 11.234, 14.15], [0.655, 6.131, 14.174], [-1.773, 7.187, 14.245], [-4.22, 8.269, 14.329], [-1.97, 9.76, 15.316], [-4.004, 5.727, 15.365], [2.986, 7.72, 15.388], [1.014, 3.707, 15.418], [0.486, 8.696, 15.49], [-1.497, 4.696, 15.552], [-4.487, 10.756, 15.527], [-6.586, 6.767, 15.593], [-3.511, 12.735, 16.798], [-5.502, 8.758, 16.816], [-2.514, 2.68, 16.778], [-0.484, 6.712, 16.811], [-1.016, 11.758, 16.72], [-2.978, 7.733, 16.77], [0.024, 1.709, 16.739], [2.008, 5.702, 16.742], [-5.233, 6.232, 18.095], [-3.251, 10.22, 18.092], [-0.238, 4.201, 18.1], [1.763, 8.225, 18.09], [-3.77, 15.24, 18.114], [-5.755, 11.234, 18.125], [-2.775, 5.217, 18.064], [-0.747, 9.234, 18.084], [-3.499, 12.734, 19.403], [-5.504, 8.713, 19.409], [-2.515, 2.711, 19.379], [-0.49, 6.726, 19.39], [-1.006, 11.732, 19.37], [-2.989, 7.721, 19.393], [0.004, 1.712, 19.368], [2.01, 5.712, 19.372], [-6.508, 6.704, 20.74], [-4.502, 10.729, 20.732], [-1.504, 4.72, 20.687], [0.507, 8.73, 20.716], [-3.997, 5.711, 20.708], [-1.998, 9.731, 20.73], [1.003, 3.719, 20.701], [3.014, 7.714, 20.672], [-4.282, 8.222, 21.978], [-2.23, 12.231, 22.046], [0.754, 6.219, 21.997], [-1.245, 2.211, 21.949], [-6.755, 9.218, 21.963], [-4.746, 13.214, 22.005], [-1.728, 7.223, 22.005], [0.253, 11.233, 22.016], [-6.543, 6.672, 23.389], [-4.5, 10.724, 23.378], [-1.465, 4.735, 23.302], [0.486, 8.734, 23.346], [-4.028, 5.698, 23.307], [-1.982, 9.775, 23.355], [1.02, 3.686, 23.301], [2.989, 7.712, 23.26]]}}, {"contact_face": "(0001)", "contact_strains_percent": [6.9, 2.9], "area_angstrom2": 96.5, "formula": "As55Ga78Ti68", "electron_barrier_eV": 0.4, "hole_barrier_eV": 0.82, "interface_energy_J_per_m2": 0.25, "k_mesh": [4, 2, 1], "largest_force_eV_per_angstrom": 0.093, "relaxation_settled": true, "thickest_mixed_layer_angstrom": 1.8, "contact_atoms": 98, "contact_atoms_over_3.6_angstrom_from_the_semiconductors": 63, "structure_from_the_learned_potential": {"lattice_angstrom": [[-8.019, 0.0, 0.0], [-4.01, -12.029, 0.0], [-2.819, -1.614, 41.525]], "species": ["Ti", "Ti", "Ti", "Ti", "Ti", "Ga", "Ti", "Ga", "Ti", "Ga", "Ga", "Ga", "Ti", "Ti", "Ti", "As", "Ti", "Ti", "Ti", "Ti", "Ti", "As", "As", "As", "As", "Ti", "Ti", "As", "Ga", "Ga", "Ga", "Ga", "Ga", "Ga", "As", "As", "As", "As", "As", "As", "Ga", "Ga", "Ga", "Ga", "Ga", "Ga", "As", "As", "As", "As", "As", "As", "Ga", "Ga", "Ga", "Ga", "Ga", "Ga", "As", "As", "As", "As", "As", "As", "Ga", "Ga", "Ga", "Ga", "Ga", "Ga", "As", "As", "As", "As", "As", "As", "Ga", "Ga", "Ga", "Ga", "Ga", "Ga", "As", "As", "As", "As", "As", "As", "Ga", "Ga", "Ga", "Ga", "Ga", "Ga", "As", "As", "As", "As", "As", "As", "Ga", "Ga", "Ga", "Ga", "Ga", "Ga", "As", "As", "As", "As", "As", "As", "Ga", "Ga", "Ga", "Ga", "Ga", "Ga", "As", "As", "Ti", "As", "Ti", "As", "As", "As", "Ti", "Ti", "Ti", "Ti", "As", "Ti", "Ga", "Ti", "Ti", "Ga", "Ti", "Ga", "Ti", "Ga", "Ga", "Ti", "Ti", "Ti", "Ti", "Ti", "Ga", "Ga", "Ga", "Ga", "Ga", "Ti", "Ti", "Ti", "Ti", "Ti", "Ti", "Ti", "Ti", "Ti", "Ti", "Ti", "Ti", "Ti", "Ti", "Ti", "Ga", "Ga", "Ga", "Ga", "Ga", "Ti", "Ti", "Ti", "Ti", "Ti", "Ga", "Ga", "Ga", "Ga", "Ga", "Ti", "Ti", "Ti", "Ti", "Ti", "Ti", "Ti", "Ti", "Ti", "Ti", "Ti", "Ti", "Ti", "Ti", "Ti", "Ga", "Ga", "Ga", "Ga", "Ga"], "cartesian_positions_angstrom": [[-6.602, -10.082, -15.794], [-2.56, -7.651, -15.423], [-6.532, -0.494, -15.389], [-6.493, -5.33, -15.344], [-2.484, -2.827, -15.341], [-9.515, -10.092, -14.295], [-7.75, -2.978, -14.173], [-5.114, -7.486, -14.146], [-3.785, -5.156, -14.1], [-9.122, -5.334, -14.123], [-1.052, -0.646, -14.117], [-5.061, -2.798, -14.066], [-4.144, -10.077, -14.115], [-3.818, -0.289, -14.098], [-7.864, -7.827, -14.094], [-6.581, -10.029, -13.326], [-10.608, -7.938, -12.772], [-6.699, -0.513, -12.701], [-2.272, -2.451, -12.651], [-6.502, -5.512, -12.623], [-8.56, -10.089, -11.812], [-7.666, -3.105, -11.679], [-3.984, -6.085, -11.637], [-4.249, -0.766, -11.595], [-8.254, -7.383, -11.573], [-5.642, -8.41, -11.558], [-5.811, -11.665, -11.537], [-3.464, -10.188, -11.518], [-1.77, -2.057, -10.122], [-6.05, -1.927, -10.072], [-10.04, -6.182, -10.02], [-6.119, -5.892, -10.029], [-6.965, -9.994, -9.734], [-9.688, -10.049, -9.488], [-1.892, -4.063, -8.673], [-1.995, -0.022, -8.614], [-6.044, -7.969, -8.597], [-5.866, -3.93, -8.581], [-6.111, -0.103, -8.394], [-10.134, -7.979, -8.37], [-7.932, -3.996, -7.171], [-3.889, -4.021, -7.143], [-4.02, -0.081, -7.111], [-8.053, -7.966, -7.078], [-4.093, -12.025, -7.039], [-4.116, -8.02, -7.033], [-8.0, -5.969, -5.682], [-8.037, -2.028, -5.685], [-4.02, -5.996, -5.678], [-3.981, -2.05, -5.674], [-8.008, -10.039, -5.718], [-4.035, -10.024, -5.652], [-6.015, -10.024, -4.253], [-6.015, -6.015, -4.253], [-10.024, -10.024, -4.253], [-10.024, -6.015, -4.253], [-2.005, -2.005, -4.253], [-6.015, -2.005, -4.253], [-6.015, -8.019, -2.835], [-6.015, -4.01, -2.835], [-10.024, -8.019, -2.835], [-2.005, -4.01, -2.835], [-2.005, 0.0, -2.835], [-6.015, 0.0, -2.835], [-4.01, -12.029, -1.418], [-4.01, -8.019, -1.418], [-8.019, -12.029, -1.418], [-8.019, -8.019, -1.418], [-8.019, -4.01, -1.418], [-4.01, -4.01, -1.418], [-4.01, -10.024, 0.0], [-4.01, -6.015, 0.0], [-8.019, -10.024, 0.0], [-8.019, -6.015, 0.0], [-8.019, -2.005, 0.0], [-4.01, -2.005, 0.0], [-6.015, -2.005, 1.418], [-10.024, -10.024, 1.418], [-2.005, -2.005, 1.418], [-6.015, -10.024, 1.418], [-6.015, -6.015, 1.418], [-2.005, -6.015, 1.418], [-10.024, -12.029, 2.835], [-10.024, -8.019, 2.835], [-6.015, -12.029, 2.835], [-6.015, -8.019, 2.835], [-6.015, -4.01, 2.835], [-2.005, -4.01, 2.835], [-4.01, -4.01, 4.253], [-8.019, -12.029, 4.253], [-8.019, -4.01, 4.253], [-4.01, -12.029, 4.253], [-4.01, -8.019, 4.253], [-8.019, -8.019, 4.253], [-3.975, -2.004, 5.605], [-7.992, -10.024, 5.711], [-8.061, -2.002, 5.668], [-4.059, -10.009, 5.715], [-3.988, -6.029, 5.72], [-8.01, -6.024, 5.688], [-5.972, -1.984, 6.926], [-10.038, -9.931, 7.054], [-2.061, -2.013, 7.101], [-6.017, -6.127, 7.118], [-9.983, -6.08, 7.147], [-6.027, -9.959, 7.238], [-6.093, -3.98, 8.317], [-10.131, -12.032, 8.348], [-2.029, -3.998, 8.557], [-2.072, -0.05, 8.592], [-9.813, -8.046, 8.599], [-6.046, -8.0, 8.783], [-7.983, -0.81, 9.721], [-7.945, -3.276, 9.738], [-4.2, -3.975, 9.775], [-4.23, -0.01, 9.826], [-3.843, -7.819, 9.84], [-8.001, -7.805, 10.495], [-4.158, -2.03, 11.402], [-3.651, -5.868, 11.388], [-2.002, -3.748, 11.529], [-7.495, -4.867, 11.591], [-2.03, -0.426, 11.62], [-7.551, -10.273, 11.582], [-11.692, -11.425, 11.702], [-10.802, -8.493, 12.144], [-9.294, -6.405, 12.528], [-5.256, -9.514, 12.589], [-9.34, -11.907, 12.654], [-5.196, -4.228, 12.661], [-1.001, -2.187, 13.156], [-8.474, -8.988, 13.66], [-6.688, -6.88, 13.953], [-3.568, -1.962, 13.993], [-3.94, -7.056, 13.982], [-6.931, -11.344, 14.048], [-7.98, -4.367, 14.096], [-2.729, -4.604, 14.09], [-4.342, -12.004, 14.121], [-6.309, -2.094, 14.208], [-10.989, -9.77, 14.25], [-5.48, -9.267, 15.255], [-5.311, -4.523, 15.307], [-9.39, -11.724, 15.309], [-9.319, -6.796, 15.335], [-1.282, -2.156, 15.716], [-3.984, -11.689, 16.747], [-8.044, -9.278, 16.566], [-4.005, -6.882, 16.679], [-7.956, -4.505, 16.767], [-4.004, -2.086, 16.692], [-6.68, -11.737, 16.711], [-10.718, -9.242, 16.746], [-6.697, -6.886, 16.7], [-2.649, -4.488, 16.752], [-6.692, -2.08, 16.844], [-1.356, -2.1, 18.174], [-9.354, -11.674, 18.027], [-5.389, -9.287, 18.005], [-9.357, -6.878, 18.046], [-5.329, -4.507, 18.038], [-4.018, -11.667, 19.371], [-8.031, -9.289, 19.303], [-4.015, -6.888, 19.359], [-8.005, -4.507, 19.426], [-4.052, -2.087, 19.374], [-6.721, -11.695, 19.375], [-10.728, -9.277, 19.387], [-6.705, -6.902, 19.382], [-2.7, -4.492, 19.411], [-6.726, -2.07, 19.455], [-1.355, -2.08, 20.706], [-9.36, -11.685, 20.73], [-5.368, -9.283, 20.698], [-9.361, -6.893, 20.715], [-5.353, -4.488, 20.737], [-3.984, -11.695, 22.01], [-8.01, -9.282, 22.013], [-4.0, -6.871, 22.052], [-8.005, -4.495, 22.094], [-3.994, -2.075, 22.049], [-6.663, -11.688, 22.044], [-10.725, -9.261, 22.052], [-6.697, -6.884, 22.079], [-2.687, -4.482, 22.077], [-6.7, -2.103, 22.091], [-1.352, -2.094, 23.396], [-9.359, -11.689, 23.278], [-5.372, -9.27, 23.394], [-9.359, -6.887, 23.392], [-5.341, -4.481, 23.408], [-4.054, -11.713, 24.636], [-8.049, -9.279, 24.703], [-3.994, -6.87, 24.724], [-7.994, -4.499, 24.765], [-4.012, -2.076, 24.723], [-6.739, -11.687, 24.706], [-10.755, -9.286, 24.725], [-6.688, -6.882, 24.756], [-2.672, -4.478, 24.72], [-6.724, -2.094, 24.744]]}, "structure_relaxed_in_r2scan": {"lattice_angstrom": [[-8.019, 0.0, 0.0], [-4.01, -12.029, 0.0], [-2.819, -1.588, 41.528]], "species": ["Ti", "Ti", "Ti", "Ti", "Ti", "Ga", "Ti", "Ga", "Ti", "Ga", "Ga", "Ga", "Ti", "Ti", "Ti", "As", "Ti", "Ti", "Ti", "Ti", "Ti", "As", "As", "As", "As", "Ti", "Ti", "As", "Ga", "Ga", "Ga", "Ga", "Ga", "Ga", "As", "As", "As", "As", "As", "As", "Ga", "Ga", "Ga", "Ga", "Ga", "Ga", "As", "As", "As", "As", "As", "As", "Ga", "Ga", "Ga", "Ga", "Ga", "Ga", "As", "As", "As", "As", "As", "As", "Ga", "Ga", "Ga", "Ga", "Ga", "Ga", "As", "As", "As", "As", "As", "As", "Ga", "Ga", "Ga", "Ga", "Ga", "Ga", "As", "As", "As", "As", "As", "As", "Ga", "Ga", "Ga", "Ga", "Ga", "Ga", "As", "As", "As", "As", "As", "As", "Ga", "Ga", "Ga", "Ga", "Ga", "Ga", "As", "As", "As", "As", "As", "As", "Ga", "Ga", "Ga", "Ga", "Ga", "Ga", "As", "As", "Ti", "As", "Ti", "As", "As", "As", "Ti", "Ti", "Ti", "Ti", "As", "Ti", "Ga", "Ti", "Ti", "Ga", "Ti", "Ga", "Ti", "Ga", "Ga", "Ti", "Ti", "Ti", "Ti", "Ti", "Ga", "Ga", "Ga", "Ga", "Ga", "Ti", "Ti", "Ti", "Ti", "Ti", "Ti", "Ti", "Ti", "Ti", "Ti", "Ti", "Ti", "Ti", "Ti", "Ti", "Ga", "Ga", "Ga", "Ga", "Ga", "Ti", "Ti", "Ti", "Ti", "Ti", "Ga", "Ga", "Ga", "Ga", "Ga", "Ti", "Ti", "Ti", "Ti", "Ti", "Ti", "Ti", "Ti", "Ti", "Ti", "Ti", "Ti", "Ti", "Ti", "Ti", "Ga", "Ga", "Ga", "Ga", "Ga"], "cartesian_positions_angstrom": [[-6.578, -10.116, -15.776], [-2.554, -7.685, -15.445], [-6.518, -0.511, -15.409], [-6.511, -5.371, -15.324], [-2.519, -2.824, -15.308], [-9.51, -10.119, -14.305], [-7.76, -2.983, -14.169], [-5.13, -7.522, -14.146], [-3.782, -5.206, -14.12], [-9.11, -5.376, -14.083], [-1.045, -0.644, -14.116], [-5.063, -2.806, -14.04], [-4.13, -10.088, -14.063], [-3.834, -0.319, -14.051], [-7.891, -7.859, -14.071], [-6.59, -10.057, -13.314], [-10.612, -7.998, -12.796], [-6.684, -0.538, -12.698], [-2.263, -2.455, -12.611], [-6.513, -5.5, -12.617], [-8.568, -10.119, -11.816], [-7.712, -3.169, -11.685], [-3.982, -6.121, -11.657], [-4.216, -0.802, -11.551], [-8.251, -7.391, -11.563], [-5.609, -8.431, -11.582], [-5.796, -11.664, -11.531], [-3.46, -10.215, -11.463], [-1.758, -2.049, -10.069], [-6.09, -1.901, -10.107], [-10.04, -6.191, -10.055], [-6.124, -5.854, -10.046], [-6.977, -9.977, -9.746], [-9.711, -10.046, -9.491], [-1.92, -4.068, -8.646], [-1.994, 0.001, -8.586], [-6.039, -7.948, -8.6], [-5.882, -3.896, -8.57], [-6.1, -0.106, -8.376], [-10.118, -7.968, -8.357], [-7.938, -3.977, -7.17], [-3.908, -4.014, -7.135], [-4.011, -0.074, -7.102], [-8.031, -7.96, -7.076], [-4.084, -12.014, -7.036], [-4.114, -8.014, -7.044], [-8.001, -5.96, -5.678], [-8.04, -2.017, -5.672], [-4.022, -5.992, -5.671], [-3.982, -2.04, -5.661], [-8.008, -10.033, -5.704], [-4.032, -10.014, -5.644], [-6.015, -10.024, -4.253], [-6.015, -6.015, -4.253], [-10.024, -10.024, -4.253], [-10.024, -6.015, -4.253], [-2.005, -2.005, -4.253], [-6.015, -2.005, -4.253], [-6.015, -8.019, -2.835], [-6.015, -4.01, -2.835], [-10.024, -8.019, -2.835], [-2.005, -4.01, -2.835], [-2.005, 0.0, -2.835], [-6.015, 0.0, -2.835], [-4.01, -12.029, -1.418], [-4.01, -8.019, -1.418], [-8.019, -12.029, -1.418], [-8.019, -8.019, -1.418], [-8.019, -4.01, -1.418], [-4.01, -4.01, -1.418], [-4.01, -10.024, 0.0], [-4.01, -6.015, 0.0], [-8.019, -10.024, 0.0], [-8.019, -6.015, 0.0], [-8.019, -2.005, 0.0], [-4.01, -2.005, 0.0], [-6.015, -2.005, 1.418], [-10.024, -10.024, 1.418], [-2.005, -2.005, 1.418], [-6.015, -10.024, 1.418], [-6.015, -6.015, 1.418], [-2.005, -6.015, 1.418], [-10.024, -12.029, 2.835], [-10.024, -8.019, 2.835], [-6.015, -12.029, 2.835], [-6.015, -8.019, 2.835], [-6.015, -4.01, 2.835], [-2.005, -4.01, 2.835], [-4.01, -4.01, 4.253], [-8.019, -12.029, 4.253], [-8.019, -4.01, 4.253], [-4.01, -12.029, 4.253], [-4.01, -8.019, 4.253], [-8.019, -8.019, 4.253], [-3.988, -2.003, 5.596], [-7.998, -10.023, 5.699], [-8.101, -2.001, 5.667], [-4.071, -10.007, 5.705], [-3.998, -6.026, 5.707], [-8.023, -6.02, 5.683], [-5.997, -1.98, 6.904], [-10.047, -9.931, 7.044], [-2.104, -2.009, 7.136], [-6.024, -6.112, 7.114], [-10.004, -6.07, 7.151], [-6.042, -9.957, 7.241], [-6.143, -3.959, 8.297], [-10.156, -12.034, 8.322], [-2.144, -4.013, 8.572], [-2.168, -0.023, 8.598], [-9.789, -8.042, 8.576], [-6.027, -7.983, 8.771], [-8.038, -0.772, 9.669], [-8.025, -3.257, 9.694], [-4.319, -3.973, 9.852], [-4.332, 0.021, 9.903], [-3.807, -7.821, 9.87], [-7.952, -7.733, 10.489], [-4.127, -2.015, 11.454], [-3.589, -5.913, 11.461], [-2.022, -3.76, 11.519], [-7.475, -4.791, 11.55], [-2.012, -0.383, 11.576], [-7.48, -10.217, 11.565], [-11.636, -11.444, 11.678], [-10.734, -8.537, 12.15], [-9.239, -6.421, 12.544], [-5.188, -9.608, 12.632], [-9.29, -11.868, 12.621], [-5.176, -4.271, 12.619], [-1.037, -2.173, 13.123], [-8.421, -9.0, 13.634], [-6.664, -6.855, 13.952], [-3.57, -1.974, 13.987], [-3.916, -7.098, 13.98], [-6.905, -11.343, 14.048], [-7.958, -4.363, 14.027], [-2.725, -4.639, 14.092], [-4.305, -12.008, 14.11], [-6.255, -2.106, 14.202], [-10.921, -9.817, 14.261], [-5.443, -9.244, 15.285], [-5.273, -4.519, 15.318], [-9.322, -11.767, 15.325], [-9.307, -6.831, 15.35], [-1.246, -2.172, 15.676], [-3.954, -11.716, 16.743], [-8.012, -9.296, 16.559], [-3.971, -6.868, 16.675], [-7.942, -4.507, 16.726], [-3.977, -2.095, 16.697], [-6.654, -11.75, 16.707], [-10.699, -9.238, 16.752], [-6.668, -6.887, 16.708], [-2.636, -4.478, 16.766], [-6.668, -2.096, 16.842], [-1.339, -2.086, 18.134], [-9.323, -11.7, 18.059], [-5.361, -9.292, 18.007], [-9.341, -6.882, 18.016], [-5.303, -4.519, 18.042], [-4.002, -11.68, 19.378], [-8.006, -9.289, 19.314], [-3.988, -6.896, 19.366], [-7.978, -4.506, 19.4], [-3.995, -2.084, 19.388], [-6.707, -11.691, 19.374], [-10.706, -9.29, 19.394], [-6.689, -6.905, 19.378], [-2.675, -4.497, 19.416], [-6.693, -2.074, 19.454], [-1.333, -2.092, 20.76], [-9.345, -11.698, 20.683], [-5.346, -9.276, 20.707], [-9.356, -6.89, 20.742], [-5.349, -4.511, 20.741], [-3.985, -11.705, 22.011], [-8.001, -9.278, 22.016], [-3.99, -6.89, 22.07], [-8.004, -4.493, 22.087], [-3.978, -2.095, 22.054], [-6.688, -11.694, 22.041], [-10.711, -9.272, 22.065], [-6.686, -6.876, 22.066], [-2.686, -4.504, 22.072], [-6.684, -2.107, 22.093], [-1.337, -2.104, 23.379], [-9.325, -11.713, 23.324], [-5.359, -9.274, 23.391], [-9.35, -6.905, 23.383], [-5.352, -4.497, 23.391], [-4.025, -11.7, 24.62], [-8.037, -9.293, 24.696], [-3.991, -6.872, 24.762], [-7.974, -4.485, 24.776], [-4.011, -2.078, 24.712], [-6.718, -11.697, 24.732], [-10.741, -9.288, 24.752], [-6.694, -6.89, 24.751], [-2.672, -4.478, 24.728], [-6.707, -2.081, 24.769]]}}, {"contact_face": "(10-11)", "contact_strains_percent": [-5.5, -6.1], "area_angstrom2": 80.4, "formula": "As46Ga64Ti60", "electron_barrier_eV": 0.45, "hole_barrier_eV": 0.78, "interface_energy_J_per_m2": 0.12, "k_mesh": [4, 4, 1], "largest_force_eV_per_angstrom": 0.053, "relaxation_settled": true, "thickest_mixed_layer_angstrom": 2.5, "contact_atoms": 84, "contact_atoms_over_3.6_angstrom_from_the_semiconductors": 49, "structure_from_the_learned_potential": {"lattice_angstrom": [[4.01, 8.019, 0.0], [-8.019, 4.01, 0.0], [0.744, 2.647, 39.807]], "species": ["Ga", "Ti", "Ga", "Ga", "Ti", "Ti", "Ga", "Ga", "Ga", "Ti", "Ti", "Ti", "Ti", "Ti", "Ti", "Ti", "Ti", "Ti", "As", "As", "As", "As", "As", "Ti", "Ga", "Ti", "Ga", "Ga", "Ga", "Ga", "As", "As", "As", "As", "As", "Ga", "Ga", "Ga", "Ga", "Ga", "As", "As", "As", "As", "As", "Ga", "Ga", "Ga", "Ga", "Ga", "As", "As", "As", "As", "As", "Ga", "Ga", "Ga", "Ga", "Ga", "As", "As", "As", "As", "As", "Ga", "Ga", "Ga", "Ga", "Ga", "As", "As", "As", "As", "As", "Ga", "Ga", "Ga", "Ga", "Ga", "As", "As", "As", "As", "As", "Ga", "Ga", "Ga", "Ga", "Ga", "As", "As", "As", "As", "As", "Ga", "Ga", "Ga", "Ga", "Ga", "Ti", "As", "As", "Ti", "As", "As", "As", "Ti", "Ti", "Ti", "Ti", "Ti", "Ti", "Ti", "Ti", "As", "Ga", "Ga", "Ga", "Ti", "Ti", "Ga", "Ti", "Ga", "Ga", "Ti", "Ti", "Ti", "Ti", "Ti", "Ti", "Ti", "Ti", "Ti", "Ga", "Ga", "Ga", "Ti", "Ti", "Ti", "Ga", "Ga", "Ga", "Ti", "Ti", "Ti", "Ti", "Ti", "Ti", "Ti", "Ti", "Ti", "Ga", "Ga", "Ga", "Ti", "Ti", "Ti", "Ga", "Ga", "Ga", "Ti", "Ti", "Ti", "Ti", "Ti", "Ti", "Ti", "Ti", "Ti"], "cartesian_positions_angstrom": [[-1.118, 9.145, -15.04], [-3.468, 10.599, -15.021], [-6.481, 5.21, -14.964], [0.174, 5.152, -14.763], [-0.793, 2.582, -14.698], [-2.168, 6.65, -14.644], [-3.134, 4.114, -14.673], [2.192, 7.986, -14.703], [-4.534, 8.03, -14.675], [-3.087, 1.831, -13.455], [2.367, 5.848, -13.276], [-4.546, 5.832, -13.212], [-0.191, 7.339, -13.071], [-5.408, 3.283, -13.18], [1.139, 3.251, -12.895], [-7.896, 4.284, -12.897], [-2.731, 9.025, -12.886], [-1.432, 4.616, -12.707], [-1.039, 2.246, -11.946], [-2.626, 6.773, -11.876], [-0.474, 9.385, -11.347], [0.642, 5.466, -11.306], [-4.109, 10.424, -11.182], [1.743, 7.977, -11.157], [-3.52, 3.822, -11.33], [-5.028, 7.946, -11.012], [-5.885, 5.212, -11.05], [-1.746, 5.922, -9.73], [-2.131, 9.926, -9.626], [2.047, 5.978, -9.245], [-2.085, 3.76, -8.727], [-6.014, 4.144, -8.704], [-5.915, 7.722, -8.503], [1.95, 8.265, -8.534], [-2.009, 7.913, -8.328], [-0.06, 3.96, -7.194], [-3.986, 4.062, -7.19], [-8.009, 4.067, -7.185], [0.036, 8.058, -6.99], [-4.037, 7.972, -6.943], [-4.019, 2.076, -5.676], [-4.013, 5.957, -5.627], [-4.002, 10.074, -5.701], [-0.002, 2.008, -5.695], [0.007, 5.973, -5.706], [2.005, 6.015, -4.253], [-2.005, 2.005, -4.253], [-2.005, 6.015, -4.253], [-2.005, 10.024, -4.253], [-6.015, 6.015, -4.253], [2.005, 8.019, -2.835], [-2.005, 4.01, -2.835], [-2.005, 8.019, -2.835], [-6.015, 4.01, -2.835], [2.005, 4.01, -2.835], [-4.01, 8.019, -1.418], [4.01, 8.019, -1.418], [0.0, 4.01, -1.418], [0.0, 8.019, -1.418], [-4.01, 4.01, -1.418], [-4.01, 10.024, 0.0], [0.0, 2.005, 0.0], [0.0, 6.015, 0.0], [-4.01, 2.005, 0.0], [-4.01, 6.015, 0.0], [-2.005, 6.015, 1.418], [-2.005, 10.024, 1.418], [-6.015, 6.015, 1.418], [2.005, 6.015, 1.418], [-2.005, 2.005, 1.418], [-2.005, 8.019, 2.835], [-6.015, 4.01, 2.835], [2.005, 4.01, 2.835], [2.005, 8.019, 2.835], [-2.005, 4.01, 2.835], [0.0, 4.01, 4.253], [0.0, 8.019, 4.253], [-4.01, 4.01, 4.253], [-4.01, 8.019, 4.253], [0.0, 0.0, 4.253], [0.02, 6.002, 5.662], [-4.071, 2.009, 5.709], [-3.985, 6.008, 5.628], [-3.977, 10.03, 5.728], [-0.01, 2.01, 5.69], [-1.991, 6.05, 7.042], [-5.965, 6.007, 7.034], [-2.056, 2.029, 7.076], [2.007, 5.944, 7.095], [-2.012, 10.038, 7.256], [1.888, 8.003, 8.441], [-2.145, 4.085, 8.476], [-5.704, 7.923, 8.524], [-2.11, 7.923, 8.62], [-5.993, 4.137, 8.636], [0.111, 3.81, 9.408], [-0.148, 0.19, 9.766], [-0.055, 7.811, 9.917], [-4.4, 4.764, 10.449], [-2.845, 7.066, 10.867], [-1.872, 4.527, 11.061], [0.614, 5.64, 11.087], [-1.212, 2.12, 11.121], [-5.291, 8.116, 11.195], [-4.097, 10.461, 11.441], [-0.774, 9.235, 11.91], [-6.232, 5.788, 12.025], [-5.801, 3.35, 12.525], [0.309, 3.631, 12.8], [-0.678, 6.906, 12.85], [-0.429, 0.593, 12.972], [-3.887, 5.935, 13.023], [-3.129, 8.677, 13.038], [-2.758, 2.266, 13.166], [2.15, 6.053, 13.237], [-1.811, 4.682, 13.594], [-5.4, 7.856, 14.497], [1.272, 7.997, 14.624], [-4.317, 3.829, 14.684], [-1.094, 9.338, 14.641], [-6.454, 5.35, 14.634], [-3.354, 10.839, 14.676], [0.2, 5.342, 15.053], [-0.804, 2.518, 15.075], [-2.26, 6.97, 15.088], [-0.592, 0.338, 16.347], [-2.208, 4.522, 16.178], [-3.458, 8.85, 16.306], [-3.192, 1.978, 16.485], [-4.518, 6.024, 16.437], [2.154, 5.97, 16.436], [-0.222, 7.501, 16.747], [-5.702, 3.392, 16.786], [1.147, 3.326, 16.697], [-1.544, 9.234, 18.092], [-6.848, 5.212, 18.132], [-0.211, 5.18, 17.921], [-3.908, 10.648, 18.403], [-1.218, 2.615, 18.115], [-2.559, 6.661, 18.074], [1.781, 8.099, 18.415], [-3.609, 4.098, 18.32], [-4.906, 8.058, 18.372], [-3.525, 1.916, 19.644], [-4.815, 5.876, 19.72], [1.759, 5.824, 19.634], [-5.939, 3.297, 19.971], [0.729, 3.296, 19.905], [-0.592, 7.284, 19.841], [-3.003, 8.666, 20.167], [-0.317, 0.76, 20.188], [-1.701, 4.707, 20.07], [-4.322, 10.497, 21.381], [-1.654, 2.533, 21.436], [-2.899, 6.494, 21.476], [1.382, 7.949, 21.48], [-3.989, 3.939, 21.692], [-5.324, 7.96, 21.63], [-0.963, 9.361, 21.73], [-6.323, 5.395, 21.837], [0.298, 5.41, 21.729], [-6.305, 3.09, 23.021], [0.373, 3.224, 23.037], [-0.862, 7.227, 23.121], [-0.681, 0.565, 23.245], [-2.016, 4.595, 23.336], [-3.356, 8.624, 23.308], [2.159, 6.078, 23.534], [-3.106, 1.9, 23.556], [-4.371, 6.063, 23.563]]}, "structure_relaxed_in_r2scan": {"lattice_angstrom": [[4.01, 8.019, 0.0], [-8.019, 4.01, 0.0], [0.789, 2.649, 39.782]], "species": ["Ga", "Ti", "Ga", "Ga", "Ti", "Ti", "Ga", "Ga", "Ga", "Ti", "Ti", "Ti", "Ti", "Ti", "Ti", "Ti", "Ti", "Ti", "As", "As", "As", "As", "As", "Ti", "Ga", "Ti", "Ga", "Ga", "Ga", "Ga", "As", "As", "As", "As", "As", "Ga", "Ga", "Ga", "Ga", "Ga", "As", "As", "As", "As", "As", "Ga", "Ga", "Ga", "Ga", "Ga", "As", "As", "As", "As", "As", "Ga", "Ga", "Ga", "Ga", "Ga", "As", "As", "As", "As", "As", "Ga", "Ga", "Ga", "Ga", "Ga", "As", "As", "As", "As", "As", "Ga", "Ga", "Ga", "Ga", "Ga", "As", "As", "As", "As", "As", "Ga", "Ga", "Ga", "Ga", "Ga", "As", "As", "As", "As", "As", "Ga", "Ga", "Ga", "Ga", "Ga", "Ti", "As", "As", "Ti", "As", "As", "As", "Ti", "Ti", "Ti", "Ti", "Ti", "Ti", "Ti", "Ti", "As", "Ga", "Ga", "Ga", "Ti", "Ti", "Ga", "Ti", "Ga", "Ga", "Ti", "Ti", "Ti", "Ti", "Ti", "Ti", "Ti", "Ti", "Ti", "Ga", "Ga", "Ga", "Ti", "Ti", "Ti", "Ga", "Ga", "Ga", "Ti", "Ti", "Ti", "Ti", "Ti", "Ti", "Ti", "Ti", "Ti", "Ga", "Ga", "Ga", "Ti", "Ti", "Ti", "Ga", "Ga", "Ga", "Ti", "Ti", "Ti", "Ti", "Ti", "Ti", "Ti", "Ti", "Ti"], "cartesian_positions_angstrom": [[-1.111, 9.158, -15.012], [-3.502, 10.616, -14.987], [-6.447, 5.249, -14.943], [0.182, 5.159, -14.71], [-0.786, 2.591, -14.679], [-2.181, 6.658, -14.621], [-3.175, 4.105, -14.654], [2.14, 8.031, -14.66], [-4.581, 7.994, -14.583], [-3.104, 1.887, -13.374], [2.403, 5.914, -13.242], [-4.53, 5.749, -13.11], [-0.19, 7.349, -13.058], [-5.413, 3.276, -13.115], [1.126, 3.262, -12.869], [-7.882, 4.319, -12.884], [-2.751, 9.078, -12.862], [-1.474, 4.62, -12.69], [-1.049, 2.274, -11.932], [-2.628, 6.808, -11.887], [-0.454, 9.377, -11.27], [0.619, 5.463, -11.304], [-4.049, 10.509, -11.147], [1.735, 7.956, -11.174], [-3.527, 3.806, -11.148], [-5.037, 8.028, -11.084], [-5.932, 5.298, -10.956], [-1.636, 5.984, -9.766], [-2.132, 9.938, -9.596], [2.1, 5.985, -9.243], [-2.121, 3.834, -8.749], [-6.031, 4.148, -8.642], [-5.886, 7.708, -8.533], [1.943, 8.265, -8.525], [-1.989, 7.926, -8.3], [-0.024, 3.938, -7.232], [-4.001, 4.063, -7.185], [-8.027, 4.045, -7.165], [0.058, 8.049, -6.974], [-4.04, 7.955, -6.949], [-4.015, 2.076, -5.663], [-4.012, 5.951, -5.616], [-4.002, 10.058, -5.688], [-0.005, 2.004, -5.69], [0.003, 5.954, -5.706], [2.005, 6.015, -4.253], [-2.005, 2.005, -4.253], [-2.005, 6.015, -4.253], [-2.005, 10.024, -4.253], [-6.015, 6.015, -4.253], [2.005, 8.019, -2.835], [-2.005, 4.01, -2.835], [-2.005, 8.019, -2.835], [-6.015, 4.01, -2.835], [2.005, 4.01, -2.835], [-4.01, 8.019, -1.418], [4.01, 8.019, -1.418], [0.0, 4.01, -1.418], [0.0, 8.019, -1.418], [-4.01, 4.01, -1.418], [-4.01, 10.024, 0.0], [0.0, 2.005, 0.0], [0.0, 6.015, 0.0], [-4.01, 2.005, 0.0], [-4.01, 6.015, 0.0], [-2.005, 6.015, 1.418], [-2.005, 10.024, 1.418], [-6.015, 6.015, 1.418], [2.005, 6.015, 1.418], [-2.005, 2.005, 1.418], [-2.005, 8.019, 2.835], [-6.015, 4.01, 2.835], [2.005, 4.01, 2.835], [2.005, 8.019, 2.835], [-2.005, 4.01, 2.835], [0.0, 4.01, 4.253], [0.0, 8.019, 4.253], [-4.01, 4.01, 4.253], [-4.01, 8.019, 4.253], [0.0, 0.0, 4.253], [0.019, 6.003, 5.652], [-4.066, 2.014, 5.7], [-3.977, 6.012, 5.63], [-3.977, 10.029, 5.716], [0.003, 2.015, 5.677], [-1.976, 6.047, 7.054], [-5.961, 6.023, 7.04], [-2.04, 2.055, 7.063], [2.005, 5.929, 7.09], [-2.014, 10.027, 7.256], [1.944, 8.016, 8.394], [-2.118, 4.083, 8.485], [-5.706, 7.937, 8.537], [-2.052, 7.922, 8.612], [-5.99, 4.141, 8.61], [0.13, 3.772, 9.5], [-0.122, 0.197, 9.791], [0.023, 7.847, 9.877], [-4.396, 4.677, 10.455], [-2.896, 7.074, 10.848], [-1.855, 4.552, 11.088], [0.601, 5.711, 11.088], [-1.298, 2.089, 11.09], [-5.341, 8.051, 11.233], [-4.123, 10.451, 11.422], [-0.818, 9.207, 11.879], [-6.273, 5.736, 12.026], [-5.833, 3.323, 12.498], [0.286, 3.612, 12.73], [-0.742, 6.887, 12.839], [-0.474, 0.564, 12.92], [-3.913, 5.858, 12.995], [-3.152, 8.651, 12.986], [-2.821, 2.324, 13.103], [2.095, 6.022, 13.188], [-1.805, 4.659, 13.58], [-5.402, 7.825, 14.443], [1.27, 8.017, 14.566], [-4.337, 3.828, 14.672], [-1.117, 9.326, 14.615], [-6.495, 5.336, 14.632], [-3.406, 10.812, 14.647], [0.18, 5.325, 15.063], [-0.858, 2.473, 15.047], [-2.342, 6.964, 15.075], [-0.585, 0.309, 16.375], [-2.212, 4.515, 16.139], [-3.474, 8.861, 16.34], [-3.202, 1.948, 16.498], [-4.548, 6.037, 16.451], [2.152, 5.97, 16.344], [-0.235, 7.513, 16.693], [-5.731, 3.364, 16.754], [1.152, 3.31, 16.655], [-1.533, 9.22, 18.091], [-6.841, 5.216, 18.122], [-0.18, 5.194, 17.885], [-3.885, 10.653, 18.415], [-1.222, 2.624, 18.084], [-2.566, 6.642, 18.055], [1.752, 8.086, 18.422], [-3.623, 4.094, 18.285], [-4.933, 8.04, 18.388], [-3.519, 1.933, 19.657], [-4.814, 5.853, 19.75], [1.765, 5.825, 19.654], [-5.944, 3.293, 19.943], [0.738, 3.3, 19.912], [-0.58, 7.278, 19.867], [-2.998, 8.658, 20.143], [-0.321, 0.775, 20.163], [-1.689, 4.697, 20.01], [-4.294, 10.516, 21.368], [-1.621, 2.548, 21.439], [-2.863, 6.492, 21.467], [1.365, 7.96, 21.446], [-3.965, 3.941, 21.689], [-5.301, 7.948, 21.618], [-0.981, 9.371, 21.731], [-6.344, 5.369, 21.859], [0.291, 5.401, 21.739], [-6.302, 3.076, 23.08], [0.401, 3.229, 23.075], [-0.827, 7.252, 23.153], [-0.674, 0.575, 23.309], [-1.995, 4.597, 23.313], [-3.344, 8.63, 23.291], [2.169, 6.112, 23.484], [-3.112, 1.882, 23.517], [-4.371, 6.051, 23.526]]}}], "notes_on_the_results": {"notes": ["in all of its cells the two crystals have mixed, so the interface isn't abrupt: the barrier there is that of the mixed layer found, and not of the contact's own crystal and face, and the interface energy includes the heat of that reaction, as far as this thin cell and short search let it go", "the search could add or remove atoms at the chemical potentials given, as if from a reservoir, and the interface energy includes what that gained; had the two crystals been their only source, with pure elements left over, the same cells would give 0.78 J/m², or less if those elements reacted in turn", "the calculated gap is 0.2 to 0.4 eV narrower than the measured one"]}, "run_times": ["structure search with the learned potential PET-MAD, 4 runs (170 to 201 atoms): 1,061 to 1,310 s each on 16 vCPUs (AMD EPYC).", "r²SCAN relaxation in our DFT code, 3 runs (197 to 201 atoms): 201 to 960 s each on 60 vCPUs (AMD EPYC, Intel Xeon).", "r²SCAN single point in our DFT code (197 atoms): 1,585 s on 60 vCPUs (Intel Xeon).", "r²SCAN single point in our DFT code, 3 runs (170 to 201 atoms): 131 to 264 s each on 60 vCPUs (AMD EPYC, Intel Xeon).", "r²SCAN relaxation in our DFT code (170 atoms): 432 s on 16 vCPUs (Intel Xeon)."]}